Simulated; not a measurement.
{"formula": "Ag5Au4Sn", "space_group": "P-1", "property": "electric field gradients and quadrupole couplings", "method": {"name": "r²SCAN", "program": "dft", "known_error": "These runs use's own PAW data, which differ from the ground state's."}, "notes": ["The gradients are for atoms at rest. Vzz is the tensor's principal value of largest size. A coupling is the size of eQVzz/h, for the isotope's tabulated quadrupole moment Q (Stone, IAEA, INDC(NDS)-0833, 2021). A site's number counts its element's sites in the structure's order.", "Spin–orbit coupling is left out, which can move the gradients at and beside Au and Sn. In our tests it moved some heavy elements' by next to nothing, and Bi's in Bi₂Se₃ by over half."], "caution": "Some of these results are doubtful; see the notes after them.", "values": {"sites": {"Ag1": {"Vzz_1e21_V_per_m2": 3.3, "asymmetry": 0.5}, "Ag2": {"Vzz_1e21_V_per_m2": -2.47, "asymmetry": 0.76}, "Ag3": {"Vzz_1e21_V_per_m2": -1.9, "asymmetry": 0.65}, "Au1": {"Vzz_1e21_V_per_m2": 3.86, "asymmetry": 0.6, "Vzz_axis": "at 32° to its shortest bond (to Ag)", "isotope": "197Au", "quadrupole_coupling_size_MHz": 51.0, "highest_NQR_line_MHz": 27.0}, "Au2": {"Vzz_1e21_V_per_m2": 4.36, "asymmetry": 0.21, "Vzz_axis": "at 57° to its shortest bond (to Ag)", "isotope": "197Au", "quadrupole_coupling_size_MHz": 57.6, "highest_NQR_line_MHz": 29.0}, "Sn": {"Vzz_1e21_V_per_m2": 3.13, "asymmetry": 0.71}}}, "structure": {"cell": {"a": 5.037, "b": 5.89, "c": 6.592, "alpha": 76.32, "beta": 75.1, "gamma": 74.74}, "sites": [["Ag", "1a", 0, 0, 0], ["Ag", "2i", 0.2046, 0.2958, 0.5957], ["Ag", "2i", 0.4038, 0.0965, 0.2024], ["Au", "2i", 0.1985, 0.8012, 0.599], ["Au", "2i", 0.3946, 0.606, 0.203], ["Sn", "1c", 0, 0.5, 0]], "relaxed_in": "r²SCAN", "starting_structure": "a calculated one from the Alexandria database"}, "ground_state": {"method": "r²SCAN", "program": "dft", "energy_above_hull_meV_per_atom": 30, "magnetic_order": "none"}, "notes_on_the_results": {"notes": ["By Löwdin's projections in the DFT code, Au1's d orbitals hold 9.78 electrons, and dxy + dx²−y² − (dxz + dyz)/2 − dz² is +0.01, with z along the axis of Vzz; Au2's d orbitals hold 9.77 electrons, and dxy + dx²−y² − (dxz + dyz)/2 − dz² is +0.02, with z along the axis of Vzz. These counts move charge from anions to cations, so they compare only between sites with like neighbours, and to about 0.03 electron. A positive imbalance makes Vzz more positive, but uneven p orbitals, which aren't counted, often outweigh it.", "The gradient at Au1 and Au2 is less sure than the known error says. Those of linear gold(I) were 11 to 38% too small, and those of square-planar gold(III) up to 1.9 mm/s off, most of all where the measured one is near zero.", "At Ag1, Ag2, Ag3 and Sn, a coarser mesh of k-points may change the gradient by up to a quarter, or by 0.04 × 10²¹ V/m² where it is small."]}, "run_times": {"this_property": ["r²SCAN single point with electric field gradients (10 atoms, 2,244 k-points): 2.8 min on 16 vCPUs (Intel Xeon).", "r²SCAN single point with electric field gradients on a coarser k-mesh as a check (10 atoms, 1,170 k-points): 86 s on 16 vCPUs (Intel Xeon).", "r²SCAN single point (10 atoms, 560 k-points): 35 s on 16 vCPUs (AMD EPYC).", "Together these used 77 vCPU-minutes."]}}